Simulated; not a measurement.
{"formula": "Mg2GeO4", "space_group": "Fd-3m", "property": "doping limits", "method": {"name": "r²SCAN supercells of the charged native defects, at one k-point, corrected for their size, and set against HSE06's band edges", "program": "VASP 6.6.1, with our DFT code for the band edges and the permittivity, and pydefect 0.10.1 for the correction", "known_error": "Where two crystals' limits differed by 0.75 eV or more, the one with the lower value had reached the higher measured carrier density in 26 of 26 p-type pairs, mostly against three oxides, and 36 of 47 n-type ones, and in wide gaps the limits can be too hopeful by 0.7 eV or more."}, "notes": ["A limit is the Fermi level at which the first of these native defects costs nothing, and says nothing of whether a dopant dissolves or is shallow.", "The remaining notes are on the crystal's structure and ground state.", "The measured crystal that matches it was made under high pressure, and may be only metastable at normal pressure.", "The gap in r²SCAN is typically 20 to 30% too narrow, by our tests."], "caution": "Some of these results are doubtful; see the notes after them.", "values": {"host_band_gap_eV": 5.22, "p_type_limit_above_valence_band_eV": 1.38, "n_type_limit_below_conduction_band_eV": 0.12, "growth_for_these_limits": "the best for each doping"}, "structure": {"origin_choice": 2, "cell": {"a": 8.248}, "sites": [["Mg", "16c", 0, 0, 0], ["Ge", "8b", 0.375, 0.375, 0.375], ["O", "32e", 0.2502, 0.2502, 0.2502]], "relaxed_in": "r²SCAN", "starting_structure": "a measured one from the Crystallography Open Database"}, "ground_state": {"method": "r²SCAN", "program": "our DFT code", "energy_above_hull_meV_per_atom": 0, "magnetic_order": "none"}, "notes_on_the_results": {"notes": ["The limits are from vacancies of Mg, Ge and O; the vacancy of a whole GeO₄ ion; interstitial Mg, Ge and O; the antisites O on Mg, O on Ge, Mg on O, Ge on O, Ge on Mg and Mg on Ge. Net charges are in brackets, with any spin. With its electrons paired, each is taken at its usual charges, or, if it has none, at growing charges of both signs, up to one that is too great for it, and beyond 4 only as far as its ions' full charges lead. Unpaired electrons are tried where one of those states has a level for them. A listed state needn't be the defect's stable one anywhere in the gap, and at a high charge may include carriers that the host traps beside it. No molecular ion was calculated as an interstitial. The supercell has 84 atoms, and its images lie 10.1 Å apart. There, at one mean-value k-point, away from Γ, VASP relaxed 87 defect structures with PBEsol, and then, with r²SCAN, each defect's best at each charge that it held. A relaxation stops, often at its first step in the second functional, once it is predicted to gain under 4 meV more in the first or 8 meV in the second, and that gain is counted. One that runs out of steps may have up to 50 meV left. The size correction (after Kumagai and Oba) uses a static permittivity of 8.0.", "Aligned by the mean electrostatic potential, HSE06's valence-band top lies 0.84 eV below r²SCAN's, and its conduction-band bottom 0.25 eV above r²SCAN's, whose gap is 4.13 eV with the supercell's settings. The chemical potentials are bounded by the crystal's competing phases, calculated in our DFT code with r²SCAN at 0 K, and by O₂ at 1000 K and 1 bar, with free energies from CODATA and the NIST-JANAF tables. Any lower form of its own formula is ignored.", "p-type limit: 1.38 eV, counted from the valence-band top into the gap. With the Fermi level there, Ge on Mg (2+) costs nothing. This is in the growth that favours p-type doping most, with chemical potentials, counted from the elements at 0 K, of −4.85 eV for Mg, −3.88 eV for Ge and −1.10 eV for O, in equilibrium with O₂ gas at 1000 K and 1 bar and solid MgO from the Materials Project.", "In that growth, with the Fermi level at the valence-band top, the formation energies, in the order in which the donors would pin it, are −2.76 eV for Ge on Mg (2+), −2.02 eV for the GeO₄ vacancy (4+), −0.87 eV for the O vacancy (2+), −0.40 eV for Mg on O (4+), 0.97 eV for interstitial Ge (4+), 0.55 eV for interstitial Mg (2+), 1.17 eV for Ge on O (4+), 2.42 eV for Ge on O (6+), 1.36 eV for the GeO₄ vacancy (3+, spin 1/2), 2.33 eV for Ge on O (5+, spin 1/2), 1.82 eV for interstitial Ge (3+, spin 1/2), 1.84 eV for Mg on O (3+, spin 1/2), 1.25 eV for the O vacancy (+, spin 1/2), 1.34 eV for Ge on Mg (+, spin 1/2), 4.09 eV for Ge on O (3+, spin 1/2), 3.33 eV for interstitial Ge (2+), 4.87 eV for Mg on O (2+), 5.36 eV for O on Mg (2+), 5.50 eV for Ge on O (2+), 8.00 eV for O on Ge (2+), 5.03 eV for interstitial Mg (+, spin 1/2), 5.57 eV for O on Mg (+, spin 1/2), 6.97 eV for interstitial Ge (+, spin 1/2), 7.73 eV for O on Ge (+, spin 1/2), 7.93 eV for Mg on O (+, spin 1/2) and 9.40 eV for Ge on O (+, spin 1/2). Where a defect costs more at a greater charge, by these energies it never takes that charge with the Fermi level in the gap. Ge on Mg (2+) has 6 O at 1.93 Å, where Mg had 6 O at 2.06 Å.", "n-type limit: 0.12 eV, counted from the conduction-band bottom into the gap. With the Fermi level there, the Mg vacancy (2−) and Mg on Ge (2−) cost nothing. This is in the growth that favours n-type doping most, with chemical potentials, counted from the elements at 0 K, of −3.01 eV for Mg, 0.00 eV for Ge and −2.99 eV for O, in equilibrium with elemental Ge.", "In that growth, with the Fermi level at the conduction-band bottom, the formation energies, in the order in which the acceptors would pin it, are −0.24 eV for the Mg vacancy (2−), −0.24 eV for Mg on Ge (2−), 4.71 eV for the Ge vacancy (4−), 6.35 eV for O on Mg (4−), 5.68 eV for O on Mg (3−, spin 1/2), 3.93 eV for interstitial O (2−), 9.78 eV for Ge on O (4−), 10.57 eV for O on Ge (4−), 5.43 eV for O on Mg (2−), 8.16 eV for Ge on O (3−, spin 1/2), 2.80 eV for Mg on Ge (−, spin 1/2), 11.31 eV for Mg on O (4−), 2.95 eV for the Mg vacancy (−, spin 1/2), 9.75 eV for O on Ge (3−, spin 1/2), 7.35 eV for Ge on O (2−), 9.77 eV for Mg on O (2−), 4.99 eV for interstitial O (−, spin 1/2), 10.43 eV for O on Ge (2−), 7.48 eV for Ge on O (−, spin 1/2), 7.50 eV for O on Mg (−, spin 1/2) and 11.89 eV for O on Ge (−, spin 1/2). Where a defect costs more at a greater charge, by these energies it never takes that charge with the Fermi level in the gap. For the Ge vacancy (3−) there is only a rough estimate from PBEsol, by which it would pin the Fermi level later. Around the Mg vacancy (2−), its 6 nearest O (at first 2.06 Å away) move about 0.1 Å outwards.", "HSE06 often falls short in a gap this wide. DD-RSH-CAM, a hybrid whose exact exchange follows the crystal's screening in r²SCAN, puts the band edges 7.2 eV apart, by our DFT code and without spin–orbit coupling. In oxides that is often 0.5 eV or more too wide. With its edges in place of HSE06's, the same defects would give a p-type limit of 2.83 eV and an n-type limit of 0.66 eV. In our tests on four oxides and nitrides, published n-type limits lay within about 0.2 eV of DD-RSH-CAM's, and three p-type ones between the two hybrids'.", "O on Mg (4+), O on Mg (3+), O on Ge (4+) and O on Ge (3+) are left out, since each doesn't hold that charge here, and takes electrons from the valence band or from distant atoms. O on Ge (6−), O on Ge (5−), Mg on O (−) and Mg on O (3−) are left out, since each doesn't hold that charge here, and gives electrons to the conduction band or to distant atoms. Whether a defect holds a charge was tested only in PBEsol or r²SCAN, so a state that is left out might be held with the Fermi level between r²SCAN's band edge and HSE06's. The n-type limit lies beyond r²SCAN's own band edge, so such a state could pin the Fermi level sooner.", "The remaining notes are on the crystal's structure and ground state.", "Learned potentials relaxed some other structures of this formula and put them higher, and DFT didn't calculate them, so one may still be lower."]}, "run_times": {"this_property": ["Our DFT code, r²SCAN single point (14 atoms, 4×4×4 k-mesh): 2 s on 4 vCPUs (AMD EPYC).", "Our DFT code, HSE06 single point (14 atoms, 4×4×4 k-mesh): 8 s on 16 vCPUs (AMD EPYC).", "Our DFT code, r²SCAN single point with band energies (14 atoms, 5×5×5 k-mesh, bands at 4 k-points): 2 s on 4 vCPUs (AMD EPYC).", "Our DFT code, r²SCAN DFPT Γ-point phonons, permittivity and Born charges with their ground state (14 atoms, 4×4×4 k-mesh, 4×4×4 k-mesh for the field's response in a reduced basis): 1.7 min on 16 vCPUs (Intel Xeon).", "pydefect, finite-size charge corrections, 134 runs: 1 to 3 s each on 4 vCPUs, summing to 4.7 min.", "Our DFT code, r²SCAN DFPT permittivity and Born charges with their ground state (14 atoms, 4×4×4 k-mesh, 4×4×4 k-mesh for the field's response in a reduced basis): 2.4 min on 4 vCPUs (Intel Xeon).", "Our DFT code, RPA@r²SCAN dielectric matrix at one q-point with its ground state (14 atoms, 4 k-points, 1,259 empty bands, 150 eV screening cutoff): 11 s on 16 vCPUs (AMD EPYC).", "Our DFT code, DD-RSH-CAM single point (14 atoms, 4×4×4 k-mesh): 13 s on 16 vCPUs (AMD EPYC).", "Its runs, timed or not, include those on the perfect crystal, and any on an element, but not those behind its hull of competing phases."]}}